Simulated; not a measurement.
{"material": "amorphous Hf₇₀Sc₃₀ oxynitride with 50% N", "nominal_atomic_percent": {"Hf": 28.23, "N": 29.84, "O": 29.84, "Sc": 12.1}, "how_its_cells_were_made": "The learned potential PET-MAD-S 1.6 cooled 6 melts of about 101 atoms (starting temperature 4200 to 4500 K) at 96 to 300 K/ps, with its pressure corrected to DFT's, to 45% of their starting temperature, and then to 300 K in a few ps. VASP, in r²SCAN+rVV10 without spin, then relaxed each glass's atoms and volume at 0 K. Springs kept the hot anions from pairing. So fast a quench leaves more disorder than a real glass has, and the composition may really crystallise or unmix.", "cell": "Number 1 of 6. One cell's values scatter about the glass's.", "atoms_in_the_cell": {"Hf": 28, "N": 30, "O": 29, "Sc": 12}, "structure": {"method": "A learned potential's quench, last relaxed in r²SCAN+rVV10 by our DFT code.", "cubic_cell_side_angstrom": 10.875, "positions_angstrom": {"Hf": [[7.01, 0.32, 4.32], [0.47, 7.04, 5.69], [1.21, 7.14, 2.54], [4.36, 0.38, 6.62], [8.5, 4.86, 5.5], [7.17, 3.17, 2.19], [9.23, 7.22, 8.1], [7.72, 2.4, 7.5], [7.28, 10.31, 7.4], [10.5, 4.25, 8.11], [4.26, 8.68, 0.68], [4.34, 6.14, 2.74], [9.76, 9.77, 5.35], [5.95, 5.21, 7.69], [1.82, 0.08, 1.46], [9.98, 10.13, 8.81], [1.74, 9.61, 6.96], [2.34, 4.11, 3.94], [5.18, 3.3, 10.41], [9.94, 5.45, 0.61], [1.94, 3.36, 0.98], [8.23, 1.73, 10.5], [8.11, 8.9, 10.84], [10.76, 1.77, 6.44], [2.78, 3.49, 8.26], [5.24, 3.12, 5.19], [1.0, 8.41, 10.47], [2.0, 1.0, 4.37]], "N": [[3.18, 7.86, 2.38], [9.18, 10.77, 10.69], [7.74, 8.69, 8.55], [9.18, 0.41, 7.12], [4.09, 4.52, 7.08], [0.97, 6.43, 0.34], [10.56, 8.24, 4.12], [7.14, 0.93, 8.96], [2.86, 2.39, 2.48], [0.98, 2.54, 7.94], [4.27, 4.66, 4.29], [6.01, 2.13, 3.53], [3.59, 10.7, 0.31], [9.38, 3.25, 6.54], [1.8, 6.06, 4.45], [3.38, 7.88, 9.96], [0.71, 10.85, 5.6], [6.09, 1.81, 0.61], [6.81, 3.94, 6.23], [6.04, 9.18, 10.64], [6.33, 1.12, 6.16], [7.53, 9.42, 5.44], [9.95, 8.26, 9.79], [10.14, 5.76, 6.64], [10.45, 8.64, 7.0], [3.42, 9.9, 5.57], [0.81, 2.74, 4.66], [0.7, 9.24, 1.38], [1.1, 10.0, 9.03], [3.22, 4.01, 10.32]], "O": [[2.7, 0.44, 7.61], [0.01, 3.75, 1.48], [8.13, 4.3, 0.68], [2.51, 5.14, 2.14], [5.58, 4.44, 1.37], [4.89, 7.3, 4.42], [9.0, 0.48, 4.02], [8.4, 6.96, 0.82], [7.78, 6.47, 4.26], [4.17, 1.92, 9.11], [8.35, 9.27, 2.04], [5.59, 10.31, 3.16], [5.89, 6.16, 9.54], [5.59, 7.1, 1.53], [1.53, 5.1, 8.48], [8.54, 3.79, 3.66], [10.23, 6.15, 2.48], [7.62, 6.32, 6.95], [5.23, 10.03, 8.04], [0.43, 0.87, 2.74], [6.49, 3.64, 8.94], [9.17, 2.83, 9.14], [3.53, 1.97, 5.45], [1.35, 1.59, 0.12], [5.17, 7.09, 7.03], [3.02, 10.71, 3.04], [2.17, 7.61, 6.69], [9.59, 5.57, 9.39], [8.68, 1.8, 1.76]], "Sc": [[10.18, 2.63, 3.13], [4.67, 1.11, 2.22], [3.6, 6.29, 5.88], [2.57, 5.97, 9.99], [5.47, 0.24, 9.97], [6.74, 5.9, 0.44], [2.37, 0.7, 9.52], [9.65, 10.73, 1.95], [6.65, 7.54, 5.54], [8.88, 7.52, 2.96], [4.08, 9.13, 3.85], [5.42, 8.11, 8.86]]}}, "density": {"method": "The volume that VASP's r²SCAN+rVV10 gave after the learned potential's quench.", "known_error": "It was 4% from the measured density (root mean square) in 45 oxide glasses and dense films.", "g_per_cm3": 8.29}, "thermal_conductivity": {"method": "Calculated by the harmonic theory of Allen and Feldman, in r²SCAN+rVV10 without spin, by our plane-wave PAW DFT code. That relaxed the cell's atoms again at its volume, to 0.003 eV/Å, and found its force constants by perturbation theory, at 500 eV and Γ. They were interpolated to 4×4×4 wavevectors, with the long-ranged forces of the Born charges. A mode's diffusivity sums its couplings to the others by the heat flux, and we gave that sum's delta function a Gaussian's standard deviation of 1.2 meV, which is four spacings of the lower half of the modes. The modes have Bose–Einstein statistics, and the structure is frozen at every temperature. Anharmonicity, the long free paths of sound waves, any electrons' heat and a film's interfaces are left out.", "known_error": "It usually reads low, and it failed its check on films. For about 55 bulk oxide glasses at room temperature, it gave a median 0.8 of the measured value, and 0.65 to 1.1 for eight in ten. About a quarter of those were measured as diffusivities, which we multiplied by our own heat capacities. For 19 oxide and nitride films the median was 0.8 too, but that range was 0.5 to 1.6, and it predicted the changes between one laboratory's films no better than assuming none. In–Zn and In–Ga–Zn oxides read 0.45 to 0.75, and no oxide of Hf or Zr could be checked. Other temperatures are nearly unchecked, and the cold values can be much lower still, as Si₃N₄'s was at 100 K.", "at_300_k_w_per_m_k": 0.79, "along_x_y_and_z_at_300_k_w_per_m_k": [0.773, 0.843, 0.754], "by_temperature_w_per_m_k": {"100 K": 0.376, "150 K": 0.521, "200 K": 0.638, "250 K": 0.726, "300 K": 0.79, "400 K": 0.871, "500 K": 0.916, "600 K": 0.944}}, "dielectric_response": {"method": "Perturbation theory in r²SCAN+rVV10 by our DFT code, on a shifted 2×2×2 mesh, with the ions' part from the harmonic modes at Γ. One soft mode can dominate that part in a cell.", "known_error": "These weren't themselves checked against measurements. In 356 oxide cells both constants were a median 2% above those of a method in VASP, whose static constant erred by about 25% against measured oxides. That one was 1.6 to 1.8 times too high for five of nine films with much La or Zr, and only 0.4 to 0.6 of the four highest measured constants, those of Nb₂O₅, SrTa₂O₆, LaLuO₃ and a bismuth borate.", "electronic_dielectric_constant": 5.92, "static_dielectric_constant": 24.5, "mean_born_charges_e": {"Hf": 4.7, "N": -3.32, "O": -2.66, "Sc": 3.76}}, "notes_on_the_results": {"remarks": ["4 of the 6 melts showed Bragg peaks at first, and ended amorphous only when cooled again, faster."]}, "run_times": ["r²SCAN+rVV10 relaxation, perturbation theory with a field and Allen–Feldman sums in our DFT code (99 atoms): 777 s on 16 vCPUs (AMD EPYC)."]}